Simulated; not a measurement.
{"material": "amorphous Ge₂₅Sb₂₄Se₃₃Te₁₈", "family": "selector and phase-change alloys", "design": {"base": "Se", "second": "Ge", "second_percent": 25, "third": "Sb", "third_percent": 24, "fourth": "Te", "fourth_percent": 18}, "nominal_atomic_percent": {"Ge": 25.0, "Sb": 24.0, "Se": 33.0, "Te": 18.0}, "method": "One cell of this glass, which learned potentials quenched from the melt and DFT then relaxed. One cell's values scatter about the glass's. The melts were cooled under a load, which was chosen to bring six trial glasses near their measured densities. So fast a quench leaves more disorder than a real glass has, and the composition may really crystallise or unmix. VASP then calculated the cells in r²SCAN+rVV10 at one k-point, without spin. A cell counts as relaxed if no force is over 0.15 eV/Å. A learned potential proposes how the ions follow a strain or a field, and directions in which it slides are pinned. That can leave one cell's modulus a fifth too high. The moduli are Voigt's averages, an upper bound. Neighbours are counted within 0.4 Å of the sum of their covalent radii but not across four-membered rings, and their means are over the atoms. The mean bond length averages each kind of bond's median. The formation energy is from the elements' crystals and molecules, whose runs had their own cutoff and k-meshes, with no correction. The electrons' responses are plain r²SCAN's. The spectrum is of independent electrons on a finer mesh, with the empty bands raised by HSE06's shift. Tauc's line is fitted where α is 100,000 to 400,000 per cm. The index is at 1550 nm, from that spectrum alone. The index leaves out the defects' absorption, below the Tauc gap or under 0.25 eV in r²SCAN. A nearly gapless cell's index can be a fifth from the others'.", "check_against_measurements": {"summary": "Against measurements on chalcogenide films and glasses, this method's mean error, and its root-mean-square error in a change, were: density 3% low and 4% (32 cases, and 1 with no value); Young's modulus 14% low and 20% (32 cases); index 7% high and 11% (18 cases); dielectric constant κ 4% high and 24% (8 cases, and 2 with no value); Tauc gap 22% low and 29% (27 cases). Over amorphous materials of all sorts, they were 1% high and 2% for 50 bond lengths, and 1% high and 13% for 53 coordination numbers. Between like materials the Tauc gap did no better than predicting no change. There were too few cases to judge dielectric constant κ. No formation energy or thermal conductivity was compared.", "properties": {"density": {"bar": "met", "least_change_taken_as_resolved": "10%"}, "Young's modulus": {"bar": "missed, with an error in a change of 20%, against a bar of 13% and 44% for predicting no change", "least_change_taken_as_resolved": "22%"}, "refractive index": {"bar": "missed, with an error in a change of 11%, against a bar of 3.5% and 22% for predicting no change", "least_change_taken_as_resolved": "13%"}, "mean bond length": {"bar": "missed, with an error in a change of 2.7% among films, against a bar of 2% and 22% for predicting no change", "least_change_taken_as_resolved": "4%"}, "mean coordination number": {"bar": "missed, with an error in a change of 13% (15% among films), against a bar of 10% and 69% for predicting no change", "least_change_taken_as_resolved": "17%"}}, "failed": {"Tauc gap, between like materials": "an error in a change of 29%, against a bar of 9% and 24% for predicting no change"}}, "atoms_in_the_cell": {"Ge": 25, "Sb": 24, "Se": 33, "Te": 18}, "density_g_per_cm3": 5.094, "youngs_modulus_gpa": 17.148, "mean_coordination": 2.84, "mean_bond_length_angstrom": 2.645, "formation_energy_ev_per_atom": -0.055, "bulk_modulus_gpa": 15.651, "shear_modulus_gpa": 6.508, "failures": [], "structure_from_the_learned_potential": {"cubic_cell_side_angstrom": 14.477, "positions_angstrom": {"Ge": [[10.25, 5.681, 9.949], [9.3, 3.41, 13.121], [6.317, 4.728, 0.593], [1.257, 9.976, 8.785], [0.066, 2.462, 7.747], [6.293, 2.077, 12.034], [13.886, 1.416, 1.63], [12.395, 0.315, 10.079], [6.44, 1.671, 8.422], [10.566, 6.7, 0.16], [14.398, 0.401, 11.986], [4.92, 1.456, 6.493], [9.788, 1.167, 12.157], [3.825, 11.095, 11.133], [13.793, 4.498, 10.612], [3.223, 6.945, 6.475], [9.888, 2.972, 5.933], [5.5, 13.873, 5.115], [10.825, 11.07, 13.273], [4.172, 13.847, 12.78], [10.474, 12.42, 7.887], [2.027, 6.806, 12.629], [0.003, 6.523, 1.242], [3.06, 5.274, 1.346], [6.912, 4.392, 6.03]], "Sb": [[0.994, 12.235, 0.69], [11.92, 1.219, 4.994], [7.582, 14.17, 11.869], [14.256, 9.034, 12.863], [6.109, 7.938, 3.019], [1.653, 0.654, 4.403], [10.111, 8.696, 3.963], [10.87, 9.315, 10.249], [8.843, 14.021, 6.572], [1.823, 10.292, 5.423], [7.652, 11.191, 0.441], [11.603, 14.127, 13.351], [10.939, 5.101, 4.722], [13.409, 5.371, 6.169], [10.447, 13.931, 1.528], [4.635, 0.346, 1.725], [12.741, 11.912, 6.539], [6.048, 6.974, 13.581], [3.042, 4.849, 9.616], [9.708, 7.146, 6.31], [8.385, 3.58, 8.17], [6.965, 7.009, 5.652], [6.869, 11.904, 6.391], [6.862, 8.404, 8.862]], "Se": [[3.868, 5.264, 12.027], [1.452, 6.064, 3.057], [7.516, 4.129, 11.72], [4.61, 3.763, 5.979], [0.885, 6.3, 9.942], [8.46, 10.88, 12.495], [3.34, 2.152, 3.143], [13.038, 1.831, 13.704], [7.977, 2.96, 4.44], [14.39, 11.638, 12.884], [4.259, 11.412, 13.455], [6.801, 0.02, 3.264], [12.075, 7.257, 9.357], [2.476, 9.197, 10.699], [2.289, 11.727, 7.537], [4.844, 2.229, 10.143], [1.044, 8.241, 7.116], [10.863, 12.857, 10.194], [13.457, 13.409, 1.972], [11.504, 1.99, 2.418], [13.121, 0.364, 7.744], [7.753, 8.045, 0.898], [10.184, 11.089, 1.227], [0.648, 5.134, 13.907], [12.266, 6.08, 1.878], [11.587, 8.644, 13.23], [0.354, 8.867, 0.901], [4.538, 6.774, 8.587], [7.17, 13.976, 8.876], [14.136, 3.091, 5.103], [12.551, 4.081, 8.315], [5.361, 5.217, 2.732], [10.664, 2.033, 10.12]], "Te": [[2.87, 13.376, 10.464], [8.704, 3.842, 1.153], [9.347, 10.052, 7.863], [4.809, 2.655, 14.202], [7.699, 14.185, 0.261], [4.407, 9.191, 5.559], [13.458, 10.973, 9.483], [10.75, 13.0, 4.526], [3.682, 7.834, 0.354], [3.35, 12.804, 3.907], [1.092, 2.402, 10.604], [2.517, 0.733, 7.126], [8.553, 7.565, 11.054], [2.002, 0.212, 14.266], [5.982, 10.918, 9.719], [12.578, 9.483, 5.002], [11.263, 5.011, 12.532], [7.823, 10.529, 3.969]]}}, "structure_relaxed_by_dft": {"cubic_cell_side_angstrom": 14.647, "positions_angstrom": {"Ge": [[10.318, 5.828, 10.011], [9.378, 3.497, 13.157], [6.282, 4.654, 0.42], [1.224, 9.896, 8.901], [0.167, 2.629, 7.91], [6.321, 2.127, 12.119], [14.094, 1.556, 1.611], [12.622, 0.461, 10.193], [6.563, 1.679, 8.56], [10.542, 6.903, 0.005], [14.507, 0.492, 12.177], [5.011, 1.28, 6.645], [9.901, 1.213, 12.275], [3.85, 11.223, 11.216], [14.037, 4.464, 10.926], [4.506, 6.83, 6.465], [10.209, 2.996, 6.046], [5.594, 13.903, 5.24], [10.835, 11.335, 13.477], [4.077, 14.036, 12.806], [10.658, 12.654, 8.073], [1.888, 6.903, 12.64], [14.42, 6.599, 1.158], [2.729, 5.137, 1.058], [7.162, 4.084, 5.868]], "Sb": [[0.86, 12.369, 0.71], [12.349, 1.46, 5.052], [7.664, 14.409, 12.038], [14.354, 9.194, 12.987], [5.68, 7.595, 2.779], [1.684, 0.521, 4.48], [10.077, 8.874, 4.205], [11.113, 9.506, 10.405], [8.993, 14.287, 6.776], [1.944, 9.962, 5.62], [7.771, 11.67, 0.539], [11.777, 14.451, 13.6], [11.073, 5.348, 5.065], [13.47, 5.622, 6.627], [10.58, 14.343, 1.6], [4.59, 0.105, 1.814], [12.837, 12.228, 6.49], [6.029, 6.978, 13.679], [3.124, 5.03, 9.707], [9.513, 7.284, 6.554], [8.51, 3.597, 8.157], [7.015, 6.653, 5.308], [7.142, 12.026, 6.51], [7.092, 8.619, 9.011]], "Se": [[3.777, 5.322, 12.182], [1.224, 5.937, 2.892], [7.524, 4.181, 11.8], [4.841, 3.514, 5.844], [0.875, 6.365, 10.163], [8.45, 11.039, 12.8], [3.308, 2.005, 3.099], [13.182, 2.013, 13.868], [8.44, 2.698, 4.406], [14.437, 11.803, 13.064], [4.282, 11.631, 13.534], [6.774, 14.531, 3.308], [12.187, 7.399, 9.447], [2.552, 9.265, 10.854], [2.06, 11.705, 7.576], [4.871, 2.213, 10.212], [1.301, 8.108, 7.339], [11.187, 13.075, 10.344], [13.602, 13.712, 1.981], [11.733, 2.174, 2.492], [13.442, 0.464, 7.896], [7.555, 7.972, 1.023], [10.296, 11.428, 1.299], [0.509, 5.214, 13.99], [12.192, 6.111, 1.699], [11.693, 8.881, 13.37], [0.255, 8.934, 0.87], [5.152, 6.625, 8.887], [7.476, 14.264, 9.229], [14.322, 3.51, 5.324], [12.73, 4.113, 8.661], [5.286, 4.948, 2.588], [10.755, 2.059, 10.212]], "Te": [[2.769, 13.453, 10.516], [8.739, 3.96, 1.0], [9.575, 10.272, 8.025], [4.83, 2.555, 14.28], [7.893, 14.608, 0.308], [4.698, 9.445, 5.683], [13.643, 10.995, 9.642], [10.902, 13.471, 4.676], [3.624, 7.757, 0.327], [3.386, 12.902, 4.0], [1.21, 2.391, 10.76], [2.525, 0.735, 7.188], [8.663, 7.755, 11.188], [1.975, 0.138, 14.459], [6.04, 11.109, 9.823], [12.602, 9.776, 5.052], [11.307, 5.165, 12.574], [8.003, 10.791, 4.093]]}}, "run_times": ["melt and quench on a learned NEP in LAMMPS, and an anneal on PET-MAD-S 1.6, 6 runs (100 atoms): 891 to 1,167 s each on 4 vCPUs (AMD EPYC).", "r²SCAN+rVV10 relaxation in VASP, 6 runs (100 atoms): 556 to 1,281 s each on 16 vCPUs (AMD EPYC, Intel Xeon).", "r²SCAN response to a field in VASP, with no result, 2 runs: 78 to 6,000 s each on 16 vCPUs (AMD EPYC).", "r²SCAN+rVV10 elastic constants in VASP, 6 runs (100 atoms): 780 to 1,326 s each on 16 vCPUs (AMD EPYC, Intel Xeon).", "HSE06 levels in VASP, 4 runs (100 atoms): 158 to 222 s each on 16 vCPUs (AMD EPYC, Intel Xeon).", "r²SCAN optical spectrum in VASP, 4 runs (100 atoms): 405 to 847 s each on 16 vCPUs (AMD EPYC, Intel Xeon).", "r²SCAN response to a field in VASP, 2 runs (100 atoms): 1,886 to 2,434 s each on 16 vCPUs (AMD EPYC, Intel Xeon).", "r²SCAN+rVV10 force constants in VASP, 2 runs (100 atoms): 466 to 699 s each on 16 vCPUs (AMD EPYC)."]}